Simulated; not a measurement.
{"material": "amorphous Hf₇₄Sc₂₆ oxide", "nominal_atomic_percent": {"Hf": 25.78, "O": 65.16, "Sc": 9.06}, "how_its_cells_were_made": "The learned potential PET-MAD-S 1.6 cooled 6 melts of about 100 atoms (starting temperature 4300 to 4500 K) at 94 to 99 K/ps, with its pressure corrected to DFT's, to 45% of their starting temperature, and then to 300 K in a few ps. VASP, in r²SCAN+rVV10 without spin, then relaxed each glass's atoms and volume at 0 K. Springs kept the hot anions from pairing. So fast a quench leaves more disorder than a real glass has, and the composition may really crystallise or unmix.", "cell": "Number 1 of 6. One cell's values scatter about the glass's.", "atoms_in_the_cell": {"Hf": 26, "O": 67, "Sc": 10}, "structure": {"method": "A learned potential's quench, last relaxed in r²SCAN+rVV10 by our DFT code.", "cubic_cell_side_angstrom": 10.886, "positions_angstrom": {"Hf": [[7.54, 3.02, 0.93], [3.7, 5.71, 4.87], [6.05, 4.51, 7.26], [7.05, 3.56, 4.53], [4.99, 10.15, 8.48], [8.48, 0.37, 2.96], [5.57, 8.98, 5.43], [1.1, 0.67, 4.11], [10.1, 9.19, 5.26], [2.14, 8.46, 6.67], [10.73, 5.99, 4.37], [3.54, 2.36, 9.14], [8.7, 3.36, 8.28], [5.93, 5.72, 10.22], [5.1, 7.7, 2.52], [7.28, 0.68, 6.12], [3.18, 5.7, 8.46], [2.11, 5.76, 2.01], [4.76, 0.62, 3.43], [0.8, 3.59, 9.44], [8.07, 8.14, 7.97], [4.07, 2.15, 6.01], [1.0, 3.21, 6.07], [7.64, 8.47, 0.41], [2.68, 7.98, 10.68], [2.17, 0.4, 0.52]], "O": [[1.08, 1.17, 1.97], [3.57, 10.85, 1.94], [1.34, 9.77, 7.94], [10.67, 4.77, 5.88], [3.05, 0.98, 4.59], [0.33, 1.16, 5.91], [2.93, 3.82, 5.43], [1.87, 6.18, 4.01], [9.95, 4.78, 9.08], [10.67, 2.69, 7.88], [6.66, 7.65, 6.45], [8.14, 10.21, 1.35], [3.98, 6.38, 10.34], [8.02, 10.1, 4.87], [2.34, 2.07, 7.32], [5.47, 9.61, 3.46], [3.08, 6.53, 6.56], [4.98, 2.66, 3.97], [7.96, 4.1, 6.51], [1.27, 9.65, 5.12], [6.36, 10.82, 9.83], [3.15, 7.66, 1.73], [5.73, 8.92, 1.0], [9.06, 2.13, 2.06], [4.23, 5.59, 2.82], [0.11, 3.89, 0.32], [8.28, 1.42, 7.66], [1.4, 4.79, 7.82], [6.09, 2.57, 6.27], [9.45, 7.55, 4.31], [10.1, 7.31, 9.23], [7.86, 1.74, 4.46], [4.28, 3.68, 7.7], [8.86, 6.62, 6.97], [2.76, 4.09, 9.79], [9.51, 9.38, 7.15], [0.7, 2.74, 4.08], [0.44, 7.44, 6.08], [5.78, 5.15, 5.31], [6.19, 1.25, 1.98], [8.99, 7.25, 1.18], [5.61, 3.83, 0.28], [7.08, 4.43, 8.97], [8.3, 2.33, 10.09], [1.29, 9.53, 0.04], [8.62, 9.3, 9.71], [5.38, 0.29, 5.42], [4.09, 9.19, 6.86], [0.08, 5.24, 2.5], [6.72, 9.91, 7.37], [1.66, 1.65, 9.75], [2.08, 7.44, 8.69], [1.22, 6.53, 0.32], [6.72, 4.06, 2.61], [5.18, 6.01, 8.24], [6.3, 6.57, 1.14], [10.23, 10.57, 3.62], [10.34, 0.28, 9.35], [4.55, 1.04, 7.88], [8.4, 4.75, 0.66], [8.58, 5.02, 4.08], [4.32, 7.66, 4.55], [3.98, 1.37, 10.79], [7.04, 7.35, 9.59], [2.56, 3.84, 1.87], [6.81, 7.21, 3.58], [3.83, 9.63, 10.05]], "Sc": [[10.7, 6.18, 7.65], [10.1, 5.91, 0.04], [10.78, 9.22, 9.38], [7.75, 6.52, 5.24], [0.7, 0.78, 7.87], [0.22, 3.08, 2.13], [5.33, 10.83, 0.61], [7.87, 5.9, 2.3], [8.36, 0.42, 9.44], [4.61, 3.74, 2.1]]}}, "density": {"method": "The volume that VASP's r²SCAN+rVV10 gave after the learned potential's quench.", "known_error": "It was 4% from the measured density (root mean square) in 45 oxide glasses and dense films.", "g_per_cm3": 7.93}, "thermal_conductivity": {"method": "Calculated by the harmonic theory of Allen and Feldman, in r²SCAN+rVV10 without spin, by our plane-wave PAW DFT code. That relaxed the cell's atoms again at its volume, to 0.003 eV/Å, and found its force constants by perturbation theory, at 500 eV and Γ. They were interpolated to 4×4×4 wavevectors, with the long-ranged forces of the Born charges. A mode's diffusivity sums its couplings to the others by the heat flux, and we gave that sum's delta function a Gaussian's standard deviation of 1.1 meV, which is four spacings of the lower half of the modes. The modes have Bose–Einstein statistics, and the structure is frozen at every temperature. Anharmonicity, the long free paths of sound waves, any electrons' heat and a film's interfaces are left out.", "known_error": "It usually reads low, and it failed its check on films. For about 55 bulk oxide glasses at room temperature, it gave a median 0.8 of the measured value, and 0.65 to 1.1 for eight in ten. About a quarter of those were measured as diffusivities, which we multiplied by our own heat capacities. For 19 oxide and nitride films the median was 0.8 too, but that range was 0.5 to 1.6, and it predicted the changes between one laboratory's films no better than assuming none. In–Zn and In–Ga–Zn oxides read 0.45 to 0.75, and no oxide of Hf or Zr could be checked. Other temperatures are nearly unchecked, and the cold values can be much lower still, as Si₃N₄'s was at 100 K.", "at_300_k_w_per_m_k": 0.825, "along_x_y_and_z_at_300_k_w_per_m_k": [0.787, 0.787, 0.9], "by_temperature_w_per_m_k": {"100 K": 0.397, "150 K": 0.555, "200 K": 0.675, "250 K": 0.762, "300 K": 0.825, "400 K": 0.902, "500 K": 0.945, "600 K": 0.971}}, "dielectric_response": {"method": "Perturbation theory in r²SCAN+rVV10 by our DFT code, on a shifted 2×2×2 mesh, with the ions' part from the harmonic modes at Γ. One soft mode can dominate that part in a cell.", "known_error": "These weren't themselves checked against measurements. In 356 oxide cells both constants were a median 2% above those of a method in VASP, whose static constant erred by about 25% against measured oxides. That one was 1.6 to 1.8 times too high for five of nine films with much La or Zr, and only 0.4 to 0.6 of the four highest measured constants, those of Nb₂O₅, SrTa₂O₆, LaLuO₃ and a bismuth borate.", "electronic_dielectric_constant": 4.27, "static_dielectric_constant": 19.6, "mean_born_charges_e": {"Hf": 4.89, "O": -2.48, "Sc": 3.89}}, "run_times": ["r²SCAN+rVV10 relaxation, perturbation theory with a field and Allen–Feldman sums in our DFT code (103 atoms): 1,009 s on 16 vCPUs (AMD EPYC)."]}